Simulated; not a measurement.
{"series": "Capture at the levels of Be_Ga–Be_Ga in β-Ga₂O₃", "what_changes": "the charge", "about": "These values are gathered from the members' own records, and the series may have further members that aren't given here. A pair of members is compared in the methods that have both. The methods disagree on it if two put it in opposite orders, each by more than any stated margin, and it's otherwise too close to tell if one is within that margin. Signs are counted likewise. A percentage is null where the mean size is within the margin. Agreement between methods doesn't show that they're right.", "quantities": [{"quantity": "the level above the valence band, in eV", "methods_and_checks": ["DFT, in supercells of 120 to 224 sites, with the screened hybrid HSE06, r²SCAN with 1/ε∞ of exact exchange (DD-r²SCAN), the middle-range hybrid HISS and plain r²SCAN. Each has its own band edges and its own curves, along the line between the two charges' minima. A small v is a vacancy. HSE06's levels passed their lab check, missing 55 measured ones, mostly in Si, Ge and GaN, by 0.13 eV on average (10% of the gap), while HISS's and r²SCAN's failed it. HSE06's differences within a host missed by 0.14 eV, nearly their own mean size, its only three in oxides were about 0.4 eV too shallow, and no gate oxide or silicon nitride was checked."], "members": [{"member": "(+2/+1)", "note": "It lies on site 1 of Ga's 2 kinds (4 O at a mean 1.84 Å in the crystal) and site 1 of Ga's 2 kinds (4 O at a mean 1.84 Å in the crystal). Its own record has further notes. It's outside the gap in r²SCAN.", "HSE06": 0.49, "DD-r²SCAN": 1.27, "HISS": 1.1, "r²SCAN": -0.32}, {"member": "(+1/0)", "note": "It lies on site 1 of Ga's 2 kinds (4 O at a mean 1.84 Å in the crystal) and site 1 of Ga's 2 kinds (4 O at a mean 1.84 Å in the crystal). Its own record has further notes.", "HSE06": 0.9, "DD-r²SCAN": 1.64, "HISS": 1.44, "r²SCAN": 0.23}], "agreement": {"margin": 0.03, "all methods": {"on_each_pair's_order": {"disagree": 0}}, "DD-r²SCAN against HSE06": {"on_each_member's_sign": {"disagree": 0}, "on_each_pair's_order": {"disagree": 0}, "mean_difference": 0.76, "mean_absolute_difference_as_percent_of_the_mean_size": 109.4, "mean_absolute_difference_in_changes_between_members_as_percent_of_their_mean_size": 9.8}, "HISS against HSE06": {"on_each_member's_sign": {"disagree": 0}, "on_each_pair's_order": {"disagree": 0}, "mean_difference": 0.575, "mean_absolute_difference_as_percent_of_the_mean_size": 82.7, "mean_absolute_difference_in_changes_between_members_as_percent_of_their_mean_size": 17.1}, "r²SCAN against HSE06": {"on_each_pair's_order": {"disagree": 0}, "mean_difference": -0.74, "mean_absolute_difference_as_percent_of_the_mean_size": 106.5, "mean_absolute_difference_in_changes_between_members_as_percent_of_their_mean_size": 34.1}}}, {"quantity": "the mean of the two charges' relaxation energies, in eV", "methods_and_checks": ["DFT, in supercells of 120 to 224 sites, with the screened hybrid HSE06, r²SCAN with 1/ε∞ of exact exchange (DD-r²SCAN), the middle-range hybrid HISS and plain r²SCAN. Each has its own band edges and its own curves, along the line between the two charges' minima. A small v is a vacancy. These missed their lab check: 20 in HSE06, mostly in GaN, were too large by 0.17 eV on average (53% of their mean), as an offset and not a factor, though changes within a host were good to 28%."], "members": [{"member": "(+2/+1)", "note": "It lies on site 1 of Ga's 2 kinds (4 O at a mean 1.84 Å in the crystal) and site 1 of Ga's 2 kinds (4 O at a mean 1.84 Å in the crystal). Its own record has further notes. HSE06's and r²SCAN's rest on an extended curve.", "HSE06": 1.3, "DD-r²SCAN": 1.5, "HISS": 1.6, "r²SCAN": 0.81}, {"member": "(+1/0)", "note": "It lies on site 1 of Ga's 2 kinds (4 O at a mean 1.84 Å in the crystal) and site 1 of Ga's 2 kinds (4 O at a mean 1.84 Å in the crystal). Its own record has further notes. r²SCAN's rests on an extended curve.", "DD-r²SCAN": 1.47, "HISS": 1.55, "r²SCAN": 0.96}]}, {"quantity": "the classical barrier to capturing an electron, in eV, where the level is in the gap and the curves give one under 2.5", "methods_and_checks": ["DFT, in supercells of 120 to 224 sites, with the screened hybrid HSE06, r²SCAN with 1/ε∞ of exact exchange (DD-r²SCAN), the middle-range hybrid HISS and plain r²SCAN. Each has its own band edges and its own curves, along the line between the two charges' minima. A small v is a vacancy. These missed their lab check: half of 16 in HSE06 were 0.12 to 2.3 eV where the measured activation energy is under 0.09, so a high one doesn't show that the real capture is slow."], "members": [{"member": "(+2/+1)", "note": "It lies on site 1 of Ga's 2 kinds (4 O at a mean 1.84 Å in the crystal) and site 1 of Ga's 2 kinds (4 O at a mean 1.84 Å in the crystal). Its own record has further notes. HSE06's is not found, as too few points count. DD-r²SCAN's and HISS's rest on an extended curve. In HSE06 the carrier moves to other atoms on the way to the conduction band, and the curves follow it."}, {"member": "(+1/0)", "note": "It lies on site 1 of Ga's 2 kinds (4 O at a mean 1.84 Å in the crystal) and site 1 of Ga's 2 kinds (4 O at a mean 1.84 Å in the crystal). Its own record has further notes."}]}, {"quantity": "the classical barrier to capturing a hole, in eV, where the level is in the gap and the curves give one under 2.5", "methods_and_checks": ["DFT, in supercells of 120 to 224 sites, with the screened hybrid HSE06, r²SCAN with 1/ε∞ of exact exchange (DD-r²SCAN), the middle-range hybrid HISS and plain r²SCAN. Each has its own band edges and its own curves, along the line between the two charges' minima. A small v is a vacancy. These missed their lab check: half of 16 in HSE06 were 0.12 to 2.3 eV where the measured activation energy is under 0.09, so a high one doesn't show that the real capture is slow."], "members": [{"member": "(+2/+1)", "note": "It lies on site 1 of Ga's 2 kinds (4 O at a mean 1.84 Å in the crystal) and site 1 of Ga's 2 kinds (4 O at a mean 1.84 Å in the crystal). Its own record has further notes. DD-r²SCAN's rests on an extended curve.", "DD-r²SCAN": 0.02, "HISS": 0.06}, {"member": "(+1/0)", "note": "It lies on site 1 of Ga's 2 kinds (4 O at a mean 1.84 Å in the crystal) and site 1 of Ga's 2 kinds (4 O at a mean 1.84 Å in the crystal). Its own record has further notes. HSE06's, DD-r²SCAN's and r²SCAN's rest on an extended curve.", "HSE06": 0.01, "DD-r²SCAN": 0.03, "HISS": 0.0}]}]}